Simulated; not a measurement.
{"formula": "RbMnScF6", "space_group": "P312", "property": "Bader charges", "method": {"name": "r²SCAN+U (U = 1.7 eV on Mn), with Bader's analysis of the density", "program": "our DFT code", "known_error": "In our tests on over 100 crystals, our DFT code's and VASP's mean charges of an element differed by 0.01 e in the median, and by about 0.3 e at most, in perchlorates, where our DFT code's match a calculation with all the electrons."}, "notes": ["A Bader charge is not an oxidation state: in a salt it's usually smaller, and in an alloy it also counts how the atoms share the space.", "Our own script averages the atoms' charges, and gives any maximum of the density on a bond between two like atoms of a non-metal or metalloid to those atoms.", "The remaining notes are on the crystal's structure and ground state.", "In our tests on five chlorides and bromides, the gap in r²SCAN with a U was up to 1.5 eV too narrow. We have tested no fluoride, whose gap may be several eV too narrow.", "r²SCAN+U can choose the wrong magnetic order, or give one to a crystal that really has none."], "caution": "The crystal's structure or ground state is in some doubt; see the notes after the results.", "structure": {"cell": {"a": 5.619, "c": 5.906}, "sites": [["Rb", "1a", 0, 0, 0], ["Mn", "1d", "1/3", "2/3", 0.5], ["Sc", "1f", "2/3", "1/3", 0.5], ["F", "6l", 0.3916, 0.0134, 0.6897]], "relaxed_in": "r²SCAN+U (U = 1.7 eV on Mn)", "starting_structure": "a calculated one from the Alexandria database"}, "values": {"mean_charges_e": {"Rb": 0.94, "Mn": 1.65, "Sc": 2.24, "F": -0.8}, "mean_basin_volumes_Å3": {"Rb": 27.7, "Mn": 10.3, "Sc": 8.2, "F": 17.2}}, "ground_state": {"method": "r²SCAN+U", "program": "our DFT code", "energy_above_hull_meV_per_atom": 40, "magnetic_order": "ferromagnetic", "kind_of_order_is_decided_in_this_method": false}, "notes_on_the_results": {"notes": ["The basins leave out 7% of the cell, where the density is under 0.001 electrons per bohr³.", "The remaining notes are on the crystal's structure and ground state.", "The magnetic order is undecided, since the lowest states are too close to rank with confidence.", "The gap depends on the order: in r²SCAN+U and on the same k-points, another state, with opposed spins and no net moment, has a gap that is 0.15 eV wider."]}, "run_times": {"this_property": ["Our DFT code, r²SCAN+U single point with Bader charges (9 atoms, 392 k-points, spin-polarised): 1.7 min on 4 vCPUs (Intel Xeon)."]}}